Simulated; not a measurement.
{"formula": "C18H12F4N2S2", "space_group": "P2_1/c", "property": "relaxed structure and formation energy", "method": {"name": "r²SCAN+rVV10", "program": "dft", "known_error": "On molecular and organic crystals with hydrogen in our tests, none with a Hubbard U, it put 14 formation energies 0.1 eV per atom below their measured enthalpies, and made volumes 5% too small, on average. Its competing phases and elements may have used any of our builds. Put on one zero, their energies agreed within 0.13 meV per atom in nine of ten, but about one magnetic run in fifty ended in another state."}, "notes": ["The hull is built from a list of measured and predicted phases of these elements, in the same method. Most of those were relaxed by a learned potential and then loosely by DFT, which in a few left the potential's cell as it was.", "The formation energy leaves out zero-point energy, which matters with so much hydrogen.", "The cohesive energy is relative to free atoms, and not to free molecules.", "An organic compound can lie far above the hull and still keep, since its bonds change only over high barriers.", "The groups are judged by their atoms' distances, and leave out bonds to metals.", "A label such as C1 counts that element's sites, in the structure's order.", "The formation energy is relative to graphite, H₂ molecules, N₂ molecules, orthorhombic S₈ and F₂ molecules.", "Our list of phases has no other structure of this formula, so none was compared.", "In a crystal of molecules, the gap in r²SCAN+rVV10 was typically 35 to 45% narrower than by G₀W₀ in our tests."], "values": {"formation_energy_eV_per_atom": -0.158, "energy_above_hull_meV_per_atom": 357, "cohesive_energy_eV_per_atom": 5.06, "band_gap_eV": 2.9, "gap_is_direct": false, "least_direct_gap_eV": 3.13, "density_g_per_cm3": 1.64, "volume_Å3_per_atom": 10.58, "magnetic_order": "none", "covalent_groups_of_non_metals_per_formula_unit": {"C18H12F4N2S2": 1}, "dimensions_of_bonding": 0, "is_polar": false, "nearest_neighbours_Å": {"C–H": 1.08, "C–N": 1.28, "C–F": 1.34, "C–C": 1.37, "C–S": 1.71}, "neighbours": {"C1 and C2": "1 F at 1.34 Å and 2 C at 1.38 to 1.39 Å", "C3": "3 C (2 at 1.39 and 1 at 1.50 Å)", "C4": "2 H at 1.09 and 1.10 Å (108° apart), 1 N at 1.46 Å and 1 C at 1.50 Å (N–C–C 111°)", "C5": "1 H at 1.10 Å, 1 N at 1.28 Å and 1 C at 1.44 Å (N–C–C 123°)", "C6": "2 C at 1.38 and 1.44 Å (127° apart) and 1 S at 1.73 Å", "C7 and C8": "1 H at 1.08 to 1.09 Å and 2 C at 1.37 to 1.41 Å (C–C–C 113°)", "C9": "1 H at 1.08 Å, 1 C at 1.37 Å and 1 S at 1.71 Å (C–C–S 112°)", "H1, H2, H3, H4, H5 and H6": "1 C at 1.08 to 1.10 Å", "N": "2 C at 1.28 and 1.46 Å (116° apart)", "S": "2 C at 1.71 and 1.73 Å (92° apart)", "F1 and F2": "1 C at 1.34 Å"}, "lowest_mixture_of_other_formulas": [{"formula": "C", "share_of_atoms": 0.461}, {"formula": "NH4HF2", "space_group": "Pmna", "share_of_atoms": 0.421, "formation_energy_eV_per_atom": -1.183, "structure_is_from": "the Materials Project"}, {"formula": "CH4", "space_group": "I-43m", "share_of_atoms": 0.066, "formation_energy_eV_per_atom": -0.258, "structure_is_from": "the Materials Project"}, {"formula": "S", "share_of_atoms": 0.053}], "energy_above_that_mixture_meV_per_atom": 357}, "structure": {"cell": {"a": 15.41, "b": 4.615, "c": 11.353, "beta": 94.94}, "sites": [["C", "4e", 0.0252, 0.134, 0.4011], ["C", "4e", 0.0509, 0.7155, 0.0512], ["C", "4e", 0.0782, 0.5847, 0.9508], ["C", "4e", 0.1596, 0.6768, 0.8968], ["C", "4e", 0.2487, 0.155, 0.3113], ["C", "4e", 0.3148, 0.126, 0.8077], ["C", "4e", 0.3389, -0.0182, 0.7091], ["C", "4e", 0.4071, 0.7179, 0.2366], ["C", "4e", 0.4342, 0.7226, 0.3547], ["H", "4e", 0.1427, 0.7373, 0.8042], ["H", "4e", 0.1855, 0.6307, 0.4434], ["H", "4e", 0.2192, 0.085, 0.2246], ["H", "4e", 0.3077, 0.0199, 0.621], ["H", "4e", 0.4353, 0.6439, 0.6731], ["H", "4e", 0.485, 0.6456, 0.8988], ["N", "4e", 0.2258, 0.0491, 0.4079], ["S", "4e", 0.3764, 0.0141, 0.9336], ["F", "4e", 0.0474, 0.2296, 0.8039], ["F", "4e", 0.0983, 0.5692, 0.6041]], "relaxed_in": "r²SCAN+rVV10", "before_relaxation": {"source": "a measured one from the Crystallography Open Database", "space_group": "P2_1/c", "cell": {"a": 15.5, "b": 4.865, "c": 11.713, "beta": 95.37}, "sites": [["C", "4e", 0.0233, 0.1316, 0.4048], ["C", "4e", 0.052, 0.7024, 0.0481], ["C", "4e", 0.078, 0.5748, 0.951], ["C", "4e", 0.159, 0.6584, 0.8966], ["C", "4e", 0.2477, 0.1542, 0.313], ["C", "4e", 0.3137, 0.1348, 0.8076], ["C", "4e", 0.3367, 0, 0.7115], ["C", "4e", 0.4038, 0.6938, 0.2374], ["C", "4e", 0.431, 0.702, 0.3502], ["H", "4e", 0.144, 0.7005, 0.8162], ["H", "4e", 0.1831, 0.6769, 0.4338], ["H", "4e", 0.2214, 0.0838, 0.2446], ["H", "4e", 0.311, 0.0329, 0.6378], ["H", "4e", 0.4266, 0.6964, 0.6826], ["H", "4e", 0.475, 0.6834, 0.8818], ["N", "4e", 0.2243, 0.0614, 0.4066], ["S", "4e", 0.3752, 0.0229, 0.9285], ["F", "4e", 0.0438, 0.2341, 0.8098], ["F", "4e", 0.1009, 0.5917, 0.5981]]}}, "measured": ["Measured at an unlisted temperature: a = 15.500 Å, b = 4.865 Å, c = 11.713 Å and β = 95.37° (Gao et al., Acta Crystallographica E, 2014; COD 2239638). The relaxed volume is 8.5% smaller. In the measured cell, the relaxed fractional coordinates put every atom but H within 0.14 Å of its measured place, and every H within 0.32 Å. A measured place of H is often rough, above all where it was found with X-rays, which hardly see H and put it too near the atom that it is bonded to."], "notes_on_the_results": {"notes": ["DFT reaches this structure both by itself and after a learned potential has taken the relaxation's first steps. No distortion of lower symmetry was looked for, except any that an order of spins or orbitals brings, so the crystal may be unstable against one.", "Its volume ends 9% smaller than in the measured structure from which it began. The calculation leaves out thermal and zero-point expansion.", "The strongest bonds, judged by their lengths, form separate C₁₈H₁₂N₂S₂F₄ groups, and the shortest contact between those is H–F at 2.33 Å. Between atoms other than H it is F–F at 2.92 Å.", "No moments survive from a start with parallel spins.", "The band gap is indirect, from the zone-boundary point k = (0.5, 0.5, 0) to Γ. The least direct gap lies at a point near k = (0.5, 0.46, −0.01). Here k is in the reciprocal axes of the conventional cell."]}, "run_times": {"relaxation_and_ground_state": ["The learned potential PET-MAD, first guess at the structure, which DFT may not use (76 atoms): 44 s on 4 vCPUs (AMD EPYC).", "r²SCAN+rVV10 single point, 2 runs (76 atoms, 12 k-points, spin-polarised): 10 to 17 s each on 16 vCPUs.", "r²SCAN+rVV10 relaxation, 4 runs (76 atoms): from 8 s (12 k-points, 2 steps) to 43 s (12 k-points, 13 steps) on 16 vCPUs, summing to 1.9 min.", "r²SCAN+rVV10 single point with band energies, 4 runs (76 atoms, 12 k-points): from 7 s (bands at 10 k-points) to 41 s (bands at 41 k-points) on 16 vCPUs, summing to 90 s.", "Together these used 64 vCPU-minutes."]}}